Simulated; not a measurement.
{"series": "Binding of NH₃, to give Rh(III) with n × ammonia, at a net charge of +3", "what_changes": "the number of ligands, n", "about": "These values are gathered from the members' own records, and the series may have further members that aren't given here. A pair of members is compared in the methods that have both. The methods disagree on it if two put it in opposite orders, each by more than any stated margin, and it's otherwise too close to tell if one is within that margin. Signs are counted likewise. A percentage is null where the mean size is within the margin. Agreement between methods doesn't show that they're right.", "quantities": [{"quantity": "log₁₀ K of binding, with 12 outer waters", "methods_and_checks": ["Single points in def2-TZVPD and SMD water, with any CCSD(T) in a local approximation (DLPNO) and near its basis limit, on B3LYP-D4's structures and vibrations of the lowest forms that a learned potential proposed, at 25 °C. Any CCSD(T) has ωB97M-V's outer waters. All methods share their arrangements, which scatter by about 6 kJ/mol a solute, so small differences between members may be chance. Against 553 binding constants that were measured, or follow from measured constants, ωB97M-V's values with 12 outer waters were 2.5 powers of ten off on average (50% of their mean size), with a mean error of +1.8. The other methods' average misses were: PBE0-D3(BJ) 3.3, r²SCAN-D4 2.9, CCSD(T) 2.5 (on 131). Between like-charged cases that differ only in the ion or the ligand, the 2741 changes were off by 67% of their measured mean size, and 92% of the 1754 of a power of ten or more had the right sign. Within one oxidation state, the 2708 changes were off by 67% of their measured mean size, and 92% of the 1736 of a power of ten or more had the right sign. The check of ωB97M-V, whose marks were 2 powers of ten, 50% and 85%, was missed."], "members": [{"member": "n = 1", "note": "[Rh(H₂O)₆]³⁺ + NH₃ ⇌ [Rh(NH₃)(H₂O)₅]³⁺ + H₂O.", "ωB97M-V": 12.0, "PBE0-D3(BJ)": 12.9, "r²SCAN-D4": 11.7, "CCSD(T)": 13.2}, {"member": "n = 2", "note": "[Rh(NH₃)(H₂O)₅]³⁺ + NH₃ ⇌ [Rh(NH₃)₂(H₂O)₄]³⁺ + H₂O.", "ωB97M-V": 9.9, "PBE0-D3(BJ)": 10.0, "r²SCAN-D4": 9.0, "CCSD(T)": 11.0}, {"member": "n = 3", "note": "[Rh(NH₃)₂(H₂O)₄]³⁺ + NH₃ ⇌ [Rh(NH₃)₃(H₂O)₃]³⁺ + H₂O.", "ωB97M-V": 8.5, "PBE0-D3(BJ)": 9.1, "r²SCAN-D4": 7.7, "CCSD(T)": 9.4}, {"member": "n = 4", "note": "[Rh(NH₃)₃(H₂O)₃]³⁺ + NH₃ ⇌ [Rh(NH₃)₄(H₂O)₂]³⁺ + H₂O.", "ωB97M-V": 10.2, "PBE0-D3(BJ)": 10.2, "r²SCAN-D4": 9.3, "CCSD(T)": 10.8}, {"member": "n = 5", "note": "[Rh(NH₃)₄(H₂O)₂]³⁺ + NH₃ ⇌ [Rh(NH₃)₅(H₂O)]³⁺ + H₂O.", "ωB97M-V": 8.7, "PBE0-D3(BJ)": 9.2, "r²SCAN-D4": 8.3, "CCSD(T)": 9.5}, {"member": "n = 6", "note": "[Rh(NH₃)₅(H₂O)]³⁺ + NH₃ ⇌ [Rh(NH₃)₆]³⁺ + H₂O.", "ωB97M-V": 6.6, "PBE0-D3(BJ)": 6.6, "r²SCAN-D4": 6.1, "CCSD(T)": 7.2}], "agreement": {"margin": 0.5, "all methods": {"on_each_member's_sign": {"agree": 6, "disagree": 0}, "on_each_pair's_order": {"agree": 13, "disagree": 0, "too_close_to_tell": 2}}, "PBE0-D3(BJ) against ωB97M-V": {"on_each_member's_sign": {"agree": 6, "disagree": 0}, "on_each_pair's_order": {"agree": 13, "disagree": 0, "too_close_to_tell": 2}, "mean_difference": 0.35, "mean_absolute_difference_as_percent_of_the_mean_size": 3.8, "mean_absolute_difference_in_changes_between_members_as_percent_of_their_mean_size": 20.1}, "r²SCAN-D4 against ωB97M-V": {"on_each_member's_sign": {"agree": 6, "disagree": 0}, "on_each_pair's_order": {"agree": 13, "disagree": 0, "too_close_to_tell": 2}, "mean_difference": -0.633, "mean_absolute_difference_as_percent_of_the_mean_size": 6.8, "mean_absolute_difference_in_changes_between_members_as_percent_of_their_mean_size": 14.4}, "CCSD(T) against ωB97M-V": {"on_each_member's_sign": {"agree": 6, "disagree": 0}, "on_each_pair's_order": {"agree": 13, "disagree": 0, "too_close_to_tell": 2}, "mean_difference": 0.867, "mean_absolute_difference_as_percent_of_the_mean_size": 9.3, "mean_absolute_difference_in_changes_between_members_as_percent_of_their_mean_size": 13.8}}}, {"quantity": "log₁₀ K of binding, with no outer waters", "methods_and_checks": ["Single points in def2-TZVPD and SMD water, with any CCSD(T) in a local approximation (DLPNO) and near its basis limit, on B3LYP-D4's structures and vibrations of the lowest forms that a learned potential proposed, at 25 °C. Each species' form was chosen by ωB97M-V, allowing for outer waters, and so needn't be its lowest without them, or in another method. Against 553 binding constants that were measured, or follow from measured constants, ωB97M-V's values with no outer waters were 9.3 powers of ten off on average (185% of their mean size), with a mean error of +9.3. The other methods' average misses were: PBE0-D3(BJ) 10.0, r²SCAN-D4 10.1, LC-ωPBE-D3(BJ) 10.4, CCSD(T) 9.1 (on 188). Between like-charged cases that differ only in the ion or the ligand, the 2741 changes were off by 121% of their measured mean size, and 93% of the 1754 of a power of ten or more had the right sign. Within one oxidation state, the 2708 changes were off by 120% of their measured mean size, and 93% of the 1736 of a power of ten or more had the right sign. The check of ωB97M-V, whose marks were 2 powers of ten, 50% and 85%, was missed."], "members": [{"member": "n = 1", "note": "[Rh(H₂O)₆]³⁺ + NH₃ ⇌ [Rh(NH₃)(H₂O)₅]³⁺ + H₂O.", "ωB97M-V": 14.2, "PBE0-D3(BJ)": 15.5, "r²SCAN-D4": 14.7, "LC-ωPBE-D3(BJ)": 15.4, "CCSD(T)": 15.4}, {"member": "n = 2", "note": "[Rh(NH₃)(H₂O)₅]³⁺ + NH₃ ⇌ [Rh(NH₃)₂(H₂O)₄]³⁺ + H₂O.", "ωB97M-V": 14.3, "PBE0-D3(BJ)": 15.5, "r²SCAN-D4": 14.8, "LC-ωPBE-D3(BJ)": 15.5, "CCSD(T)": 15.5}, {"member": "n = 3", "note": "[Rh(NH₃)₂(H₂O)₄]³⁺ + NH₃ ⇌ [Rh(NH₃)₃(H₂O)₃]³⁺ + H₂O.", "ωB97M-V": 12.1, "PBE0-D3(BJ)": 13.4, "r²SCAN-D4": 12.6, "LC-ωPBE-D3(BJ)": 13.3, "CCSD(T)": 13.0}, {"member": "n = 4", "note": "[Rh(NH₃)₃(H₂O)₃]³⁺ + NH₃ ⇌ [Rh(NH₃)₄(H₂O)₂]³⁺ + H₂O.", "ωB97M-V": 11.0, "PBE0-D3(BJ)": 12.1, "r²SCAN-D4": 11.3, "LC-ωPBE-D3(BJ)": 12.1, "CCSD(T)": 11.6}, {"member": "n = 5", "note": "[Rh(NH₃)₄(H₂O)₂]³⁺ + NH₃ ⇌ [Rh(NH₃)₅(H₂O)]³⁺ + H₂O.", "ωB97M-V": 10.2, "PBE0-D3(BJ)": 11.3, "r²SCAN-D4": 10.5, "LC-ωPBE-D3(BJ)": 11.3, "CCSD(T)": 10.9}, {"member": "n = 6", "note": "[Rh(NH₃)₅(H₂O)]³⁺ + NH₃ ⇌ [Rh(NH₃)₆]³⁺ + H₂O.", "ωB97M-V": 9.4, "PBE0-D3(BJ)": 10.5, "r²SCAN-D4": 9.8, "LC-ωPBE-D3(BJ)": 10.6, "CCSD(T)": 10.1}], "agreement": {"margin": 0.5, "all methods": {"on_each_member's_sign": {"agree": 6, "disagree": 0}, "on_each_pair's_order": {"agree": 14, "disagree": 0, "too_close_to_tell": 1}}, "PBE0-D3(BJ) against ωB97M-V": {"on_each_member's_sign": {"agree": 6, "disagree": 0}, "on_each_pair's_order": {"agree": 14, "disagree": 0, "too_close_to_tell": 1}, "mean_difference": 1.18, "mean_absolute_difference_as_percent_of_the_mean_size": 10.0, "mean_absolute_difference_in_changes_between_members_as_percent_of_their_mean_size": 4.5}, "r²SCAN-D4 against ωB97M-V": {"on_each_member's_sign": {"agree": 6, "disagree": 0}, "on_each_pair's_order": {"agree": 14, "disagree": 0, "too_close_to_tell": 1}, "mean_difference": 0.417, "mean_absolute_difference_as_percent_of_the_mean_size": 3.5, "mean_absolute_difference_in_changes_between_members_as_percent_of_their_mean_size": 4.5}, "LC-ωPBE-D3(BJ) against ωB97M-V": {"on_each_member's_sign": {"agree": 6, "disagree": 0}, "on_each_pair's_order": {"agree": 14, "disagree": 0, "too_close_to_tell": 1}, "mean_difference": 1.17, "mean_absolute_difference_as_percent_of_the_mean_size": 9.8, "mean_absolute_difference_in_changes_between_members_as_percent_of_their_mean_size": 2.1}, "CCSD(T) against ωB97M-V": {"on_each_member's_sign": {"agree": 6, "disagree": 0}, "on_each_pair's_order": {"agree": 14, "disagree": 0, "too_close_to_tell": 1}, "mean_difference": 0.883, "mean_absolute_difference_as_percent_of_the_mean_size": 7.4, "mean_absolute_difference_in_changes_between_members_as_percent_of_their_mean_size": 12.5}}}, {"quantity": "the product's shortest bond from the centre to that ligand, in Å", "methods_and_checks": ["B3LYP-D4 in C-PCM water, with no outer waters. Each species' form was chosen by ωB97M-V, allowing for outer waters, and so needn't be its lowest without them, or in another method."], "members": [{"member": "n = 1", "note": "In [Rh(NH₃)(H₂O)₅]³⁺.", "B3LYP-D4": 2.025}, {"member": "n = 2", "note": "In [Rh(NH₃)₂(H₂O)₄]³⁺.", "B3LYP-D4": 2.028}, {"member": "n = 3", "note": "In [Rh(NH₃)₃(H₂O)₃]³⁺.", "B3LYP-D4": 2.032}, {"member": "n = 4", "note": "In [Rh(NH₃)₄(H₂O)₂]³⁺.", "B3LYP-D4": 2.037}, {"member": "n = 5", "note": "In [Rh(NH₃)₅(H₂O)]³⁺.", "B3LYP-D4": 2.041}, {"member": "n = 6", "note": "In [Rh(NH₃)₆]³⁺.", "B3LYP-D4": 2.087}]}]}